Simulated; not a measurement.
{"formula": "YScC", "space_group": "C2/m", "property": "Bader charges", "method": {"name": "r²SCAN+rVV10, with Bader's analysis of the density", "program": "our DFT code", "known_error": "In our tests on over 100 crystals, our DFT code's and VASP's mean charges of an element differed by 0.01 e in the median, and by about 0.3 e at most, in perchlorates, where our DFT code's match a calculation with all the electrons."}, "notes": ["A Bader charge is not an oxidation state: in a salt it's usually smaller, and in an alloy it also counts how the atoms share the space.", "Our own script averages the atoms' charges, and gives any maximum of the density on a bond between two like atoms of a non-metal or metalloid to those atoms.", "Electrons between the atoms, as in an electride, count as an atom's unless the density has a maximum there."], "caution": "The crystal's structure or ground state is in some doubt; see the notes after the results.", "structure": {"cell": {"a": 11.889, "b": 3.486, "c": 5.985, "beta": 101.7}, "sites": [["Y", "4i", 0.1319, 0, 0.366], ["Sc", "4i", 0.352, 0, 0.1229], ["C", "4i", 0.2466, 0, 0.76]], "relaxed_in": "r²SCAN+rVV10", "starting_structure": "a calculated one from the Alexandria database"}, "values": {"mean_charges_e": {"Y": 1.42, "Sc": 1.21, "C": -2.39}, "mean_basin_volumes_Å3": {"Y": 19.9, "Sc": 17.5, "C": 20.4}, "electrons_outside_the_atoms_per_formula_unit": 0.24}, "ground_state": {"method": "r²SCAN+rVV10", "program": "our DFT code", "energy_above_hull_meV_per_atom": 12, "magnetic_order": "ferromagnetic", "kind_of_order_is_decided_in_this_method": false}, "notes_on_the_results": {"notes": ["The density has maxima away from the nuclei, whose 0.24 electrons per formula unit belong to no atom.", "The basins leave out 5% of the cell, where the density is under 0.001 electrons per bohr³ or belongs to no atom.", "The remaining notes are on the crystal's structure and ground state.", "The magnetic order is undecided, since no order with opposed spins was tried. DFT often gives a metal weak moments that the real one lacks, so this one's may not be real."]}, "run_times": {"this_property": ["Our DFT code, r²SCAN+rVV10 single point with Bader charges (6 atoms, 768 k-points, spin-polarised): 35 s on 16 vCPUs (AMD EPYC)."]}}